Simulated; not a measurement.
{"formula": "CoScO3", "space_group": "Pnma", "property": "Bader charges", "method": {"name": "r²SCAN+U (U = 2.3 eV on Co), with Bader's analysis of the density", "program": "our DFT code", "known_error": "In our tests on over 100 crystals, our DFT code's and VASP's mean charges of an element differed by 0.01 e in the median, and by about 0.3 e at most, in perchlorates, where our DFT code's match a calculation with all the electrons."}, "notes": ["A Bader charge is not an oxidation state: in a salt it's usually smaller, and in an alloy it also counts how the atoms share the space.", "Our own script averages the atoms' charges, and gives any maximum of the density on a bond between two like atoms of a non-metal or metalloid to those atoms.", "The remaining notes are on the crystal's structure and ground state.", "In a compound of low-spin Fe, Co or Ni without moments, the gap in r²SCAN+U can be too wide as well as too narrow."], "structure": {"cell": {"a": 5.27, "b": 7.155, "c": 4.912}, "sites": [["Co", "4a", 0, 0, 0], ["Sc", "4c", 0.0795, 0.25, 0.4725], ["O", "4c", 0.451, 0.25, 0.6292], ["O", "8d", 0.1924, 0.5641, 0.6846]], "relaxed_in": "r²SCAN+U (U = 2.3 eV on Co)", "starting_structure": "a calculated one from the Materials Project"}, "values": {"mean_charges_e": {"Co": 1.5, "Sc": 2.11, "O": -1.2}, "mean_basin_volumes_Å3": {"Co": 7.0, "Sc": 8.1, "O": 10.4}}, "ground_state": {"method": "r²SCAN+U", "program": "our DFT code", "energy_above_hull_meV_per_atom": 46, "magnetic_order": "none"}, "run_times": {"this_property": ["Our DFT code, r²SCAN+U single point with Bader charges (20 atoms, 200 k-points): 47 s on 4 vCPUs (Intel Xeon)."]}}